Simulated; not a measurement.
{"material": "amorphous Hf₄₈Ti₂₂Al₁₅La₁₅ oxide", "family": "amorphous high-κ oxides", "design": {"base": "Hf", "second": "La", "second_percent": 15, "third": "Ti", "third_percent": 22, "fourth": "Al", "fourth_percent": 15, "nitrogen": 0}, "nominal_atomic_percent": {"Al": 5.26, "Hf": 16.84, "La": 5.26, "O": 64.91, "Ti": 7.72}, "method": "One cell of this glass, which learned potentials quenched from the melt and DFT then relaxed. One cell's values scatter about the glass's. Springs kept the hot anions from pairing. So fast a quench leaves more disorder than a real glass has, and the composition may really crystallise or unmix. VASP then calculated the cells in r²SCAN+rVV10 at one k-point, without spin. A cell counts as relaxed if no force is over 0.15 eV/Å. A learned potential proposes how the ions follow a strain or a field, and directions in which it slides are pinned. That can leave one cell's modulus a fifth too high. The moduli are Voigt's averages, an upper bound. Neighbours are counted within 1.32 times the cation's usual distance to its three nearest anions, and their means are over the cations. The mean bond length averages each kind of bond's median. The formation energy is from the elements' crystals and molecules, whose runs had their own cutoff and k-meshes, with no correction. The electrons' responses are plain r²SCAN's. The spectrum is of independent electrons on a finer mesh, with the empty bands raised by HSE06's shift. Tauc's line is fitted where α is 30,000 to 200,000 per cm, and no gap is given where it ends well below the cells' lowest transitions. The index is at 633 nm, from ε∞ in a finite field, with that spectrum's dispersion.", "check_against_measurements": {"summary": "Against measurements on dense films and bulk glasses of oxides and oxynitrides, this method's mean error, and its root-mean-square error in a change, were: density 1% low and 5% (45 cases); Young's modulus 18% low and 21% (29 cases); index 1% high and 3% (34 cases); dielectric constant κ 3% low and 37% (76 cases); Tauc gap 13% low and 23% (31 cases, and 1 with no value). Over amorphous materials of all sorts, they were 1% high and 2% for 50 bond lengths, and 1% high and 13% for 53 coordination numbers. No formation energy or thermal conductivity was compared.", "properties": {"density": {"bar": "met", "least_change_taken_as_resolved": "12%"}, "Young's modulus": {"bar": "missed, with an error in a change of 21% (23% among films), against a bar of 11% and 64% for predicting no change", "least_change_taken_as_resolved": "26%"}, "refractive index": {"bar": "missed, with an error in a change of 4.1% among films, against a bar of 3.5% and 19% for predicting no change", "least_change_taken_as_resolved": "7%"}, "dielectric constant κ": {"bar": "missed, with an error in a change of 37% (45% among films), against a bar of 15% and 90% for predicting no change", "least_change_taken_as_resolved": "57%"}, "Tauc gap": {"bar": "missed, with an error in a change of 23%, against a bar of 9% and 39% for predicting no change", "least_change_taken_as_resolved": "26%"}, "mean bond length": {"bar": "missed, with an error in a change of 2.7% among films, against a bar of 2% and 22% for predicting no change", "least_change_taken_as_resolved": "4%"}, "mean coordination number": {"bar": "missed, with an error in a change of 13% (15% among films), against a bar of 10% and 69% for predicting no change", "least_change_taken_as_resolved": "17%"}}}, "atoms_in_the_cell": {"Al": 5, "Hf": 17, "La": 5, "O": 65, "Ti": 8}, "density_g_per_cm3": 7.078, "youngs_modulus_gpa": 135.767, "mean_coordination": 6.114, "mean_bond_length_angstrom": 2.116, "formation_energy_ev_per_atom": -3.61, "static_dielectric_constant": 18.609, "refractive_index": 2.086, "tauc_gap_ev": 4.562, "bulk_modulus_gpa": 105.866, "shear_modulus_gpa": 52.776, "electronic_dielectric_constant": 4.21, "hse06_gap_between_levels_at_gamma_ev": 4.16, "failures": [], "structure_from_the_learned_potential": {"cubic_cell_side_angstrom": 10.751, "positions_angstrom": {"Al": [[6.688, 3.304, 3.556], [7.17, 1.204, 9.17], [6.927, 3.466, 0.55], [1.045, 0.634, 6.635], [4.471, 3.165, 1.68]], "Hf": [[2.675, 1.802, 9.36], [3.425, 0.659, 4.352], [6.284, 9.313, 4.897], [2.903, 8.766, 10.164], [8.805, 8.378, 2.858], [10.475, 7.932, 10.744], [5.492, 7.152, 8.115], [1.309, 5.871, 4.868], [1.219, 2.682, 1.816], [1.936, 5.723, 1.43], [9.957, 4.717, 10.339], [4.396, 10.281, 7.621], [10.52, 0.34, 10.097], [3.024, 3.243, 6.36], [3.28, 8.158, 3.13], [4.864, 4.083, 9.275], [9.586, 4.747, 2.548]], "La": [[1.586, 5.736, 8.43], [6.078, 6.465, 1.527], [9.064, 8.564, 7.106], [5.302, 10.675, 1.434], [8.945, 1.133, 4.354]], "O": [[4.602, 8.709, 9.011], [1.007, 9.526, 10.207], [7.779, 10.276, 5.787], [5.499, 5.978, 6.44], [10.443, 6.061, 1.175], [0.42, 7.116, 6.296], [2.691, 7.595, 5.183], [8.466, 7.98, 0.822], [10.698, 8.544, 1.952], [6.765, 1.938, 4.683], [5.433, 4.479, 0.491], [10.002, 0.164, 1.208], [0.233, 9.782, 6.658], [8.04, 7.875, 4.899], [10.249, 1.624, 6.202], [7.261, 9.614, 2.972], [7.858, 2.958, 6.981], [5.323, 4.393, 3.094], [5.064, 0.185, 5.648], [8.948, 1.244, 8.944], [1.226, 4.548, 10.505], [9.934, 9.806, 3.899], [4.147, 2.485, 10.582], [10.177, 3.271, 1.137], [1.73, 7.15, 10.661], [5.421, 8.627, 6.626], [6.756, 2.79, 9.722], [3.734, 6.67, 1.728], [2.262, 8.046, 8.102], [3.709, 1.544, 7.536], [8.301, 5.959, 6.76], [3.373, 9.246, 1.281], [4.634, 9.761, 3.6], [8.436, 3.323, 3.303], [5.328, 3.503, 7.223], [1.617, 6.889, 3.083], [1.365, 1.511, 0.164], [0.831, 4.42, 3.012], [3.764, 1.584, 2.569], [8.151, 6.338, 2.936], [6.881, 4.707, 4.938], [1.387, 4.474, 6.37], [8.154, 4.69, 0.72], [3.329, 4.957, 4.954], [2.067, 9.921, 3.543], [6.278, 2.446, 1.866], [6.555, 5.316, 8.713], [9.961, 5.547, 4.514], [2.886, 3.926, 1.703], [10.113, 6.506, 9.335], [7.01, 0.008, 10.433], [2.681, 10.204, 6.404], [1.988, 1.71, 5.501], [7.239, 8.023, 8.725], [2.952, 3.701, 8.443], [3.367, 10.689, 9.462], [0.883, 1.244, 8.342], [9.359, 9.349, 9.553], [0.566, 1.356, 3.129], [5.202, 7.207, 3.879], [4.392, 2.469, 5.075], [4.105, 5.969, 9.097], [6.147, 0.712, 7.851], [10.139, 3.866, 8.516], [5.99, 8.523, 0.526]], "Ti": [[8.279, 6.038, 4.926], [9.521, 2.448, 7.637], [1.71, 8.524, 6.475], [0.427, 10.249, 2.651], [4.999, 5.553, 4.654], [6.954, 4.676, 7.059], [5.802, 1.862, 6.239], [7.466, 8.951, 10.287]]}}, "structure_relaxed_by_dft": {"cubic_cell_side_angstrom": 10.744, "positions_angstrom": {"Al": [[6.676, 3.292, 3.558], [7.168, 1.207, 9.172], [6.928, 3.454, 0.553], [1.045, 0.616, 6.64], [4.465, 3.164, 1.671]], "Hf": [[2.671, 1.803, 9.362], [3.416, 0.654, 4.364], [6.284, 9.322, 4.898], [2.901, 8.763, 10.155], [8.786, 8.393, 2.848], [10.47, 7.931, 10.74], [5.484, 7.152, 8.098], [1.304, 5.86, 4.854], [1.247, 2.676, 1.84], [1.935, 5.729, 1.417], [9.952, 4.715, 10.333], [4.394, 10.275, 7.62], [10.514, 0.346, 10.095], [3.022, 3.234, 6.353], [3.284, 8.15, 3.124], [4.861, 4.077, 9.26], [9.582, 4.749, 2.542]], "La": [[1.588, 5.736, 8.421], [6.083, 6.457, 1.516], [9.077, 8.509, 7.117], [5.28, 10.672, 1.425], [8.949, 1.133, 4.363]], "O": [[4.604, 8.702, 9.005], [1.01, 9.524, 10.196], [7.776, 10.276, 5.795], [5.481, 5.964, 6.427], [10.439, 6.061, 1.171], [0.422, 7.103, 6.297], [2.697, 7.583, 5.181], [8.456, 7.983, 0.821], [10.688, 8.528, 1.963], [6.757, 1.923, 4.678], [5.437, 4.469, 0.491], [9.993, 0.146, 1.214], [0.233, 9.761, 6.644], [8.017, 7.885, 4.881], [10.25, 1.612, 6.208], [7.24, 9.631, 2.968], [7.868, 2.96, 6.981], [5.318, 4.386, 3.092], [5.054, 0.185, 5.656], [8.942, 1.264, 8.957], [1.23, 4.557, 10.49], [9.916, 9.798, 3.897], [4.146, 2.48, 10.584], [10.195, 3.279, 1.141], [1.723, 7.156, 10.656], [5.418, 8.615, 6.613], [6.743, 2.796, 9.71], [3.736, 6.679, 1.701], [2.264, 8.043, 8.101], [3.718, 1.543, 7.536], [8.28, 5.976, 6.741], [3.356, 9.252, 1.29], [4.624, 9.77, 3.605], [8.422, 3.327, 3.294], [5.331, 3.503, 7.21], [1.626, 6.886, 3.078], [1.365, 1.517, 0.174], [0.834, 4.412, 3.028], [3.721, 1.594, 2.566], [8.137, 6.339, 2.922], [6.875, 4.693, 4.935], [1.392, 4.476, 6.363], [8.153, 4.682, 0.724], [3.314, 4.937, 4.928], [2.061, 9.894, 3.564], [6.267, 2.435, 1.866], [6.55, 5.317, 8.699], [9.952, 5.577, 4.498], [2.891, 3.939, 1.697], [10.111, 6.512, 9.325], [7.0, 0.01, 10.429], [2.682, 10.2, 6.407], [1.986, 1.703, 5.516], [7.235, 8.015, 8.718], [2.954, 3.689, 8.433], [3.383, 10.683, 9.468], [0.893, 1.222, 8.347], [9.35, 9.353, 9.544], [0.579, 1.336, 3.138], [5.192, 7.199, 3.863], [4.391, 2.459, 5.068], [4.099, 5.962, 9.078], [6.153, 0.705, 7.85], [10.154, 3.867, 8.51], [5.976, 8.517, 0.522]], "Ti": [[8.255, 6.048, 4.899], [9.523, 2.452, 7.637], [1.712, 8.509, 6.466], [0.434, 10.23, 2.663], [4.983, 5.548, 4.647], [6.956, 4.674, 7.046], [5.804, 1.85, 6.245], [7.46, 8.948, 10.278]]}}, "run_times": ["melt and quench on the learned potential PET-MAD-S 1.6 (with VASP's single points, to correct its pressure), 6 runs (100 to 102 atoms): 7,456 to 8,386 s each on 4 vCPUs (AMD EPYC).", "r²SCAN+rVV10 relaxation in VASP, 6 runs (100 to 102 atoms): 402 to 1,890 s each on 16 vCPUs (AMD EPYC, Intel Xeon).", "r²SCAN response to a field in VASP, 4 runs (100 to 102 atoms): 2,448 to 4,290 s each on 16 vCPUs (AMD EPYC).", "r²SCAN+rVV10 force constants in VASP, 4 runs (100 to 102 atoms): 914 to 1,208 s each on 16 vCPUs (AMD EPYC).", "r²SCAN+rVV10 elastic constants in VASP, 6 runs (100 to 102 atoms): 1,167 to 3,709 s each on 16 vCPUs (AMD EPYC, Intel Xeon).", "HSE06 levels in VASP, 4 runs (100 to 102 atoms): 243 to 619 s each on 16 vCPUs (AMD EPYC).", "r²SCAN optical spectrum in VASP, 4 runs (100 to 102 atoms): 1,079 to 1,253 s each on 16 vCPUs (AMD EPYC).", "r²SCAN response to a field in VASP (again, by damped steps, as the Born charges had missed their sum rule) (100 atoms): 2,214 s on 16 vCPUs (AMD EPYC)."]}